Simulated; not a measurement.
{"formula": "SrGd2O4", "space_group": "Fd-3m", "property": "band gap and magnetic moments under pressure", "method": {"name": "r²SCAN, from cells of slightly less and more volume with the shape and atoms relaxed, at 0 K", "program": "dft", "known_error": "In our tests of r²SCAN on nine mostly stiff crystals without moments, the gap's dE/d ln V was on average 1.0 eV from the measured one and its dE/dP 7 meV per GPa, though a soft crystal's error per GPa can be many times that, and those tests say nothing of a magnet's slopes."}, "notes": ["The remaining notes are on the crystal's structure and ground state.", "The gap in r²SCAN is typically 20 to 30% too narrow, by our tests.", "r²SCAN can choose the wrong magnetic order, or give one to a crystal that really has none."], "structure": {"origin_choice": 2, "cell": {"a": 9.913}, "sites": [["Sr", "8a", 0.125, 0.125, 0.125], ["Gd", "16d", 0.5, 0.5, 0.5], ["O", "32e", 0.2661, 0.2661, 0.2661]], "relaxed_in": "r²SCAN", "starting_structure": "a guess, made by putting other elements into a known structure and scaling its cell"}, "values": {"gap_slope_with_pressure_meV_per_GPa": 26.6, "gap_slope_with_log_volume_eV": -2.96, "least_direct_gap_slope_with_log_volume_eV": -3.04, "log_moment_slope_with_log_volume": 0.02, "hydrostatic_bulk_modulus_GPa": 111}, "ground_state": {"method": "r²SCAN", "program": "dft", "energy_above_hull_meV_per_atom": 26, "band_gap_eV": 3.82, "magnetic_order": "antiferromagnetic"}, "notes_on_the_results": {"notes": ["With 2% less and more volume (steps of 0.02 in ln V), and the shape and atoms relaxed, in the same magnetic order, the pressure changes by +2.32 and −2.13 GPa, which is a bulk modulus of 111 GPa.", "The r²SCAN gap changes by +58 meV when squeezed and by −60 meV when stretched, so dE/d ln V is −2.96 eV and dE/dP is 26.6 meV per GPa.", "The least direct gap changes by +59 meV when squeezed and by −62 meV when stretched, so its dE/d ln V is −3.04 eV and its dE/dP is 27.3 meV per GPa.", "The integral of the spin density's size, which is 2.01 μB per atom, changes by −0.04% when squeezed and by +0.04% when stretched, so d ln m/d ln V is 0.02.", "The remaining notes are on the crystal's structure and ground state.", "The crystal lies 26 meV per atom above another structure of this formula, a measured one (COD 1532402) in space group Pnma."]}, "run_times": {"this_property": ["r²SCAN relaxation in a fixed cell, 5 runs (14 atoms, 6×6×6 k-mesh, spin-polarised): from 17 s (1 step) to 32 s (3 steps) on 16 vCPUs (AMD EPYC), summing to 2.1 min.", "r²SCAN single point with band energies, 3 runs (14 atoms, 6×6×6 k-mesh, bands at 51 k-points, spin-polarised): 18 to 28 s each on 16 vCPUs (AMD EPYC), summing to 66 s.", "Together these used 51 vCPU-minutes."]}}